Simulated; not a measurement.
{"series": "Loss of X from GeBrX3 as a radical, in the gas", "what_changes": "the ligand X", "about": "These values are gathered from the members' own records, and the series may have further members that aren't given here. A pair of members is compared in the methods that have both. The methods disagree on it if two put it in opposite orders, each by more than any stated margin, and it's otherwise too close to tell if one is within that margin. Signs are counted likewise. A percentage is null where the mean size is within the margin. Agreement between methods doesn't show that they're right.", "quantities": [{"quantity": "the reaction's enthalpy at 298 K, in kJ/mol", "methods_and_checks": ["Single points, in Gaussian bases, on PBE0-D3(BJ) structures, with shared vibrational and spin–orbit terms. CCSD(T) is in a triple-zeta basis, with MP2's correction to quadruple zeta. A member may never have been made. The check that follows covers only the members that are marked as within it. On 36 measured main-group bond enthalpies (nearly all to H, halogens or alkyls, and none of them to Ga or In), ωB97M-V is off by a mean of 10 kJ/mol (3.1%), and passes the marks that were set beforehand."], "members": [{"member": "GeH3Br (X = H)", "note": "It's within the check.", "ωB97M-V": 340.7, "PBE0-D3(BJ)": 330.3, "r²SCAN-D4": 331.2, "ωB97M(2)": 347.5, "CCSD(T)": 348.9}, {"member": "GeMe3Br (X = Me)", "note": "It's within the check.", "ωB97M-V": 331.9, "PBE0-D3(BJ)": 323.3, "r²SCAN-D4": 305.4, "ωB97M(2)": 340.3, "CCSD(T)": 336.5}, {"member": "GeCl3Br (X = Cl)", "note": "It's within the check.", "ωB97M-V": 362.7, "PBE0-D3(BJ)": 357.5, "r²SCAN-D4": 354.2, "ωB97M(2)": 370.2, "CCSD(T)": 366.6}], "agreement": {"margin": 4.0, "all methods": {"on_each_member's_sign": {"agree": 3, "disagree": 0}, "on_each_pair's_order": {"agree": 3, "disagree": 0}}, "PBE0-D3(BJ) against ωB97M-V": {"on_each_member's_sign": {"agree": 3, "disagree": 0}, "on_each_pair's_order": {"agree": 3, "disagree": 0}, "mean_difference": -8.07, "mean_absolute_difference_as_percent_of_the_mean_size": 2.3, "mean_absolute_difference_in_changes_between_members_as_percent_of_their_mean_size": 16.9}, "r²SCAN-D4 against ωB97M-V": {"on_each_member's_sign": {"agree": 3, "disagree": 0}, "on_each_pair's_order": {"agree": 3, "disagree": 0}, "mean_difference": -14.8, "mean_absolute_difference_as_percent_of_the_mean_size": 4.3, "mean_absolute_difference_in_changes_between_members_as_percent_of_their_mean_size": 58.4}, "ωB97M(2) against ωB97M-V": {"on_each_member's_sign": {"agree": 3, "disagree": 0}, "on_each_pair's_order": {"agree": 3, "disagree": 0}, "mean_difference": 7.57, "mean_absolute_difference_as_percent_of_the_mean_size": 2.2, "mean_absolute_difference_in_changes_between_members_as_percent_of_their_mean_size": 5.2}, "CCSD(T) against ωB97M-V": {"on_each_member's_sign": {"agree": 3, "disagree": 0}, "on_each_pair's_order": {"agree": 3, "disagree": 0}, "mean_difference": 5.57, "mean_absolute_difference_as_percent_of_the_mean_size": 1.6, "mean_absolute_difference_in_changes_between_members_as_percent_of_their_mean_size": 14.0}}}, {"quantity": "the length of the bond that breaks, in Å", "methods_and_checks": ["Relaxed in PBE0-D3(BJ), in the DFT code. On 33 measured gas-phase bond lengths, PBE0-D3(BJ) is off by a mean of 0.009 Å (0.5%), and passes the marks that were set beforehand."], "members": [{"member": "GeH3Br (X = H)", "PBE0-D3(BJ)": 1.523}, {"member": "GeMe3Br (X = Me)", "PBE0-D3(BJ)": 1.94}, {"member": "GeCl3Br (X = Cl)", "PBE0-D3(BJ)": 2.117}]}]}